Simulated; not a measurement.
{"formula": "YSc3In4", "space_group": "Pmma", "property": "core-level shift in X-ray photoemission", "of": {"line": "In 3d", "reference": "indium, in space group 139"}, "method": {"name": "r²SCAN without spin–orbit coupling, with a core electron lifted to the Fermi level on one atom in a supercell of 64 atoms, and the valence electrons relaxed (ΔSCF). Our own script subtracts the reference crystal's result", "program": "VASP 6.6.1", "known_error": "Our only tests on magnets were ten lines of Fe, Co, Ni, NiO, Co₃Sn₂S₂, CuBi₂O₄ and VN (to which r²SCAN gives moments), of which divalent Cu's lay 1.5 eV below the measured one, and the others from 0.7 below to 0.4 above, while in ionic oxides without moments most lines were about 1 eV too high."}, "notes": ["The sites of In are numbered as the structure lists them, and a value without a site is the mean over its atoms.", "A positive shift is a higher binding energy than the reference's. The initial-state part is from the level's depth in the ground state, and the screening part is positive where the hole is screened less well than in the reference. Satellites, vibrations and surfaces are left out.", "The level's depth is from the crystal's own cell, and the screening part from two runs of the supercell with the same settings, with the hole and without. There the hole's atom is a species of its own, and the others may have softer PAW files.", "The reference was calculated at its measured structure."], "caution": "The crystal's structure or ground state is in some doubt; see the notes after the results.", "values": {"binding_energy_from_the_fermi_level_eV": 443.68, "binding_energy_shift_eV": -0.22, "initial_state_part_eV": -0.19, "screening_part_eV": -0.03, "binding_energy_from_the_fermi_level_by_site_eV": {"In1": 443.69, "In2": 443.67}, "binding_energy_shift_by_site_eV": {"In1": -0.21, "In2": -0.23}, "initial_state_part_by_site_eV": {"In1": -0.2, "In2": -0.18}, "screening_part_by_site_eV": {"In1": -0.01, "In2": -0.05}, "counted_from": "the Fermi level", "reference_counted_from": "the Fermi level"}, "structure": {"cell": {"a": 10.449, "b": 6.59, "c": 5.421}, "sites": [["Y", "2a", 0, 0, 0], ["Sc", "2b", 0, 0.5, 0], ["Sc", "2e", 0.25, 0, 0.3977], ["Sc", "2f", 0.25, 0.5, 0.377], ["In", "4h", 0, 0.2599, 0.5], ["In", "4k", 0.25, 0.2605, 0.8776]], "relaxed_in": "r²SCAN", "starting_structure": "a calculated one from the Alexandria database"}, "ground_state": {"method": "r²SCAN", "program": "our DFT code", "energy_above_hull_meV_per_atom": 33, "magnetic_order": "antiferromagnetic", "kind_of_order_is_decided_in_this_method": false}, "notes_on_the_results": {"notes": ["The spins were started in the crystal's antiferromagnetic order. The reference, indium, is calculated with no moments allowed, so any shift includes what the moments themselves do.", "The remaining notes are on the crystal's structure and ground state.", "The magnetic order is undecided, since the lowest states are too close to rank with confidence. DFT often gives a metal weak moments that the real one lacks, so this one's may not be real."]}, "run_times": {"this_property": ["VASP, r²SCAN ground state with its core levels, 2 runs: 42 s (1 atom, 20×20×20 k-mesh) and 3.5 h (32 atoms, 128 k-points, spin-polarised) on 16 vCPUs.", "VASP, r²SCAN ΔSCF core-level binding energy from a ground state and a core-hole run, 3 runs: from 4.8 min (27 atoms, 75 k-points) to 42 min (64 atoms, 16 k-points, spin-polarised) on 16 vCPUs, summing to 89 min.", "Together these used 80 vCPU-hours.", "Its runs, timed or not, include those on its reference."]}}